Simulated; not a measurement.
{"formula": "RbSrBr3", "space_group": "R-3", "property": "spin–orbit splittings at the band edges", "method": {"name": "r²SCAN with spin–orbit coupling", "program": "dft", "known_error": "In our tests on 11 semiconductors with no atom heavier than tellurium, r²SCAN's split-off energies were typically 5% under the measured ones (in Carrier and Wei, arXiv:cond-mat/0403409), while its gaps are usually too narrow, and its spin splittings have had only one test against measurement (Sakano et al., arXiv:1205.3005)."}, "notes": ["The bands, and so the gap, were made self-consistent with spin–orbit coupling, with no atom moved.", "The crystal has an inversion, which with time reversal keeps every level twofold, so no band's spins are split.", "The remaining notes are on the crystal's structure and ground state.", "The gap of a halide in r²SCAN+rVV10 is typically 25 to 35% too narrow, by our tests."], "caution": "Some of these results are doubtful; see the notes after them.", "structure": {"cell": {"a": 8.011, "c": 21.898}, "sites": [["Rb", "6c", 0, 0, 0.138], ["Sr", "6c", 0, 0, 0.3419], ["Br", "18f", 0.0169, 0.3952, 0.9201]], "relaxed_in": "r²SCAN+rVV10", "starting_structure": "a calculated one from the Alexandria database"}, "values": {"r²SCAN_gap_without_the_coupling_eV": 5.24, "r²SCAN_gap_with_the_coupling_eV": 5.1, "valence_top_at": "Γ", "conduction_bottom_at": "Γ", "valence_spin_splitting_meV": 0, "valence_spin_splitting_coefficient_α_eV_Å": 0, "conduction_spin_splitting_meV": 0, "conduction_spin_splitting_coefficient_α_eV_Å": 0}, "ground_state": {"method": "r²SCAN+rVV10", "program": "dft", "energy_above_hull_meV_per_atom": 54, "magnetic_order": "none"}, "notes_on_the_results": {"notes": ["Without the coupling, the valence edge at Γ has three levels within 68 meV. With it, the second pair of levels there lies 48 meV lower than the first, and the third 237 meV lower. The closest fit to one threefold level has a split-off energy of 206 meV. That doesn't count as a value, since without the coupling another level lies only 135 meV beyond them, and may be among those pairs.", "Without the coupling, the conduction edge isn't a threefold level that lies clear of the other bands, so it gets no split-off energy.", "The remaining notes are on the crystal's structure and ground state.", "Another structure of this formula, one built by analogy with a form of RbSrI₃, in space group Cmcm, lies 36 meV per atom below the crystal."]}, "run_times": {"this_property": ["r²SCAN single point, 2 runs (10 atoms): 5 s (3×3×3 k-mesh) and 8 s (100 k-points) on 4 vCPUs (AMD EPYC).", "r²SCAN single point with band energies, 2 runs (10 atoms, 3×3×3 k-mesh): 8 s (bands at 43 k-points) and 11 s (bands at 3 k-points) on 4 vCPUs.", "r²SCAN+SOC single point with band energies (10 atoms, 3×3×3 k-mesh, with a search for the band edges over many further k-points): 9 s on 16 vCPUs (Intel Xeon).", "Together these used 4.5 vCPU-minutes."]}}